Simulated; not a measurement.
{"formula": "Sc2AuZn", "space_group": "P4/mmm", "property": "relaxed structure and formation energy", "method": {"name": "r²SCAN", "program": "our DFT code", "known_error": "On alloys and other crystals with few anions or none in our tests, it missed measured formation enthalpies by 0.05 eV per atom and volumes by 1.5% on average. Its competing phases and elements may have used one too. Put on one zero, their energies agreed within 0.13 meV per atom in nine of ten, but about one magnetic run in fifty ended in another state."}, "notes": ["A learned potential took the relaxation's first steps, and DFT finished it. No distortion of lower symmetry was looked for, except any that an order of spins or orbitals brings, so the crystal may be unstable against one.", "The values with spin–orbit coupling rest on a further run, with no atom moved. All the others leave it out. In our tests on six compounds, our DFT code and VASP differed by 0.01 eV per atom on average in the coupling's effect on the formation energy.", "The hull is built from a list of measured and predicted phases of these elements, in the same method. Most of those were relaxed by a learned potential and then loosely by DFT, which in a few left the potential's cell as it was.", "In our tests the cohesive energies of 22 transition metals missed by 0.4 eV per atom on average, and a compound carries its elements' errors in proportion.", "The states at the Fermi level are averaged over about 0.1 eV.", "The formation energy is relative to hcp Sc (ferromagnetic in r²SCAN, unlike the real metal; the moments lower that metal by about 40 meV per Sc atom), fcc Au and hcp Zn."], "caution": "Some of these results are doubtful; see the notes after them.", "values": {"formation_energy_eV_per_atom": -0.651, "energy_above_hull_meV_per_atom": 0, "cohesive_energy_eV_per_atom": 3.89, "band_gap_eV": 0.0, "states_at_fermi_level_per_eV_per_atom": 0.39, "unenhanced_sommerfeld_coefficient_mJ_per_K2_per_mol_of_atoms": 0.92, "density_g_per_cm3": 7.75, "volume_Å3_per_atom": 18.88, "magnetic_order": "none", "formation_energy_with_spin_orbit_eV_per_atom": -0.672, "band_gap_with_spin_orbit_eV": 0.0, "states_at_fermi_level_with_spin_orbit_per_eV_per_atom": 0.38, "dimensions_of_bonding": 3, "is_polar": false, "nearest_neighbours_Å": {"Sc–Au": 2.91, "Sc–Zn": 2.91}, "neighbours": {"Sc": "4 Au at 2.91 Å, 4 Zn at 2.91 Å and 6 Sc (4 at 3.34 and 2 at 3.38 Å)", "Au": "8 Sc at 2.91 Å, 4 Zn at 3.34 Å and 2 Au at 3.38 Å", "Zn": "8 Sc at 2.91 Å and 4 Au at 3.34 Å"}, "shortest_distances_of_other_pairs_Å": {"Zn–Zn": 3.38}, "lowest_mixture_of_other_formulas": [{"formula": "Sc4AuZn3", "space_group": "P4/mmm", "share_of_atoms": 0.5, "formation_energy_eV_per_atom": -0.53, "structure_is_by_analogy": true}, {"formula": "Sc4Au3Zn", "space_group": "R-3m", "share_of_atoms": 0.5, "formation_energy_eV_per_atom": -0.754, "structure_is_from": "Alexandria"}], "energy_above_that_mixture_meV_per_atom": -9}, "structure": {"cell": {"a": 4.728, "c": 3.377}, "sites": [["Sc", "2e", 0, 0.5, 0.5], ["Au", "1a", 0, 0, 0], ["Zn", "1c", 0.5, 0.5, 0]], "relaxed_in": "r²SCAN", "before_relaxation": {"source": "a calculated one from the Open Quantum Materials Database", "space_group": "P4/mmm", "cell": {"a": 4.755, "c": 3.397}, "sites": [["Sc", "2e", 0, 0.5, 0.5], ["Au", "1a", 0, 0, 0], ["Zn", "1c", 0.5, 0.5, 0]]}}, "notes_on_the_results": {"notes": ["Learned potentials relaxed some other structures of this formula and put them higher, and DFT didn't calculate them, so one may still be lower. The nearest is in space group Fm-3m, and is estimated to lie about 10 meV per atom higher.", "The relaxed crystal is itself among the listed phases, one from OQMD.", "No lower state came from starting with parallel spins."]}, "run_times": {"relaxation_and_ground_state": ["The learned potential PET-MAD, first guess at the structure, which DFT may not use (4 atoms): 15 s on 4 vCPUs (AMD EPYC).", "Our DFT code, r²SCAN single point, 4 runs (4 atoms): from 6 s (175 k-points, spin-polarised) to 8 s (432 k-points, spin-polarised, light settings) on 4 vCPUs (AMD EPYC), summing to 28 s.", "Our DFT code, r²SCAN relaxation (4 atoms, 504 k-points, 4 steps): 9 s on 4 vCPUs (AMD EPYC).", "Our DFT code, r²SCAN relaxation (4 atoms, 2,816 k-points, 5 steps): 6 s on 16 vCPUs (AMD EPYC).", "Our DFT code, r²SCAN single point with band energies (4 atoms, 588 k-points, bands at 265 k-points): 9 s on 4 vCPUs (AMD EPYC).", "Our DFT code, r²SCAN single point with density of states (4 atoms, 1,728 k-points): 12 s on 4 vCPUs (AMD EPYC).", "Our DFT code, r²SCAN+SOC single point with density of states (4 atoms, 1,728 k-points): 15 s on 16 vCPUs (AMD EPYC).", "Together these used 10 vCPU-minutes."]}}